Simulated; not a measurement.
{"formula": "PuTa3O10", "space_group": "Fddd", "property": "relaxed structure and formation energy", "method": {"name": "r²SCAN+U (U = 1 eV on Pu)", "program": "dft", "known_error": "On 18 oxides and halides of Np and Pu in our tests, each left out of the fit of its elements' energies, it missed measured formation enthalpies by 0.04 eV per atom on average, but, partly against estimated enthalpies, it put some halides 0.05 to 0.27 too low."}, "notes": ["A learned potential took the relaxation's first steps, and DFT finished it. No distortion of lower symmetry was looked for, except any that an order of spins or orbitals brings, so the crystal may be unstable against one.", "The values with spin–orbit coupling rest on a further run, with no atom moved and the spins started along c. All the others leave it out.", "The hull is built from a list of measured and predicted phases of these elements, in the same method. Most of those were relaxed by a learned potential and then loosely by DFT, which in a few left the potential's cell as it was.", "The energies of the metals with a U, and of O₂, F₂ and Cl₂, each have a shift that is fitted to measured formation enthalpies.", "The density takes Pu's mass number as 244.", "A label such as Ta1 counts that element's sites, in the structure's order.", "The formation energy is relative to Pu's fitted energy, bcc Ta and O₂'s fitted energy.", "Our list of phases has no other structure of this formula, so none was compared.", "The moments on plutonium are the spins alone, without the orbital moment, which opposes the spin and is usually as large or larger. The real moments on plutonium, and their order, may be quite different, or they may vanish.", "Plutonium has no stable isotope, so this crystal is radioactive.", "The formation energy isn't corrected for spin–orbit coupling.", "In our tests on NpO₂ and PuO₂, the gap in r²SCAN+U was 0.9 to 1.4 eV too narrow (against the measured gaps in McCleskey et al., J. Appl. Phys. 113, 013515, 2013).", "With spin–orbit coupling a gap in r²SCAN+U is usually too narrow, so it needn't be nearer the real one than the gap without.", "r²SCAN+U can choose the wrong magnetic order, or give one to a crystal that really has none."], "caution": "Some of these results are doubtful; see the notes after them.", "values": {"formation_energy_eV_per_atom": -3.199, "energy_above_hull_meV_per_atom": 0, "band_gap_eV": 2.69, "gap_is_direct": false, "least_direct_gap_eV": 2.72, "density_g_per_cm3": 8.25, "volume_Å3_per_atom": 13.61, "magnetic_order": "ferromagnetic", "kind_of_order_is_decided_in_this_method": false, "net_moment_μB_per_formula_unit": 3.0, "band_gap_with_spin_orbit_eV": 2.22, "dimensions_of_bonding": 3, "is_polar": false, "nearest_neighbours_Å": {"Pu–O": 1.82, "Ta–O": 1.83}, "neighbours": {"Pu": "8 O (2 at 1.82, 4 at 2.62 and 2 at 2.63 Å, the nearest two 180° apart) [distorted PuO₈ hexagonal bipyramid]", "Ta1": "6 O (4 at 1.96 and 2 at 1.97 Å) [TaO₆ octahedron, angles 85 to 96°]", "Ta2": "6 O (5 at 1.83 to 1.96 and 1 at 2.36 Å) [TaO₆ octahedron, uneven bonds, angles 83 to 97°]", "O1 and O4": "2 Ta at 1.95 to 1.96 Å (143 to 146° apart) and 1 Pu at 2.62 to 2.63 Å", "O2": "1 Pu at 1.82 Å and 1 Ta at 2.36 Å", "O3": "2 Ta at 1.83 and 1.97 Å (180° apart)"}, "shortest_distances_of_other_pairs_Å": {"Pu–Ta": 3.72, "Ta–Ta": 3.72}, "lowest_mixture_of_other_formulas": [{"formula": "PuTa2O7", "space_group": "C2/m", "share_of_atoms": 0.714, "formation_energy_eV_per_atom": -3.327, "structure_is_by_analogy": true}, {"formula": "Ta2O5", "space_group": "C2/c", "share_of_atoms": 0.25, "formation_energy_eV_per_atom": -3.196, "structure_is_by_analogy": true}, {"formula": "O2", "share_of_atoms": 0.036}], "energy_above_that_mixture_meV_per_atom": -24}, "structure": {"origin_choice": 2, "cell": {"a": 7.439, "b": 12.848, "c": 15.954}, "sites": [["Pu", "8a", 0.125, 0.125, 0.125], ["Ta", "8b", 0.125, 0.125, 0.625], ["Ta", "16g", 0.125, 0.125, 0.3871], ["O", "16f", 0.125, 0.3298, 0.125], ["O", "16g", 0.125, 0.125, 0.0107], ["O", "16g", 0.125, 0.125, 0.5017], ["O", "32h", 0.0702, 0.2724, 0.8787]], "relaxed_in": "r²SCAN+U (U = 1 eV on Pu)", "before_relaxation": {"source": "a guess, made by putting other elements into another crystal's structure, and relaxing or resizing it with learned potentials", "space_group": "Fddd", "origin_choice": 2, "cell": {"a": 7.429, "b": 12.846, "c": 15.97}, "sites": [["Pu", "8a", 0.125, 0.125, 0.125], ["Ta", "8b", 0.125, 0.125, 0.625], ["Ta", "16g", 0.125, 0.125, 0.3866], ["O", "16f", 0.125, 0.3284, 0.125], ["O", "16g", 0.125, 0.125, 0.0092], ["O", "16g", 0.125, 0.125, 0.5017], ["O", "32h", 0.0721, 0.2731, 0.8788]]}}, "notes_on_the_results": {"notes": ["The lowest orders that were compared lie within 1 meV per magnetic atom of each other, so in this method the crystal would order only below about 10 K, if at all, unless other pairs of spins couple more strongly.", "Through its 8 O, Pu shares edges with 6 Ta, and corners with 2 Ta. Through its 6 O, Ta1 shares edges with 2 Pu, and corners with 6 Ta (Ta–O–Ta 143 to 180°). Through its 6 O, Ta2 shares edges with 2 Pu, and corners with 1 Pu and 5 Ta (Ta–O–Ta 143 to 180°).", "The relaxed crystal is itself among the listed phases, one built by analogy with a form of UTa₃O₁₀.", "The magnetic order is undecided, since the lowest states are too close to rank with confidence.", "The gap depends on the order: in r²SCAN+U and on the same k-points, another state, with opposed spins and no net moment, has a gap that is 0.07 eV wider.", "Occupations of the f shells' natural orbitals, out of 1 for each spin, with U = 1 eV on Pu: Pu, majority 0.99 × 3, 0.61, 0.28 × 2, 0.07 and minority 0.42, 0.18 × 2, 0.06, 0.01 × 3. These 5f orbitals are found without spin–orbit coupling, which would mix them, so the real states are combinations of them.", "The electrons with a U may settle in several states, and this is the lowest that a search found in this cell.", "The band gap is indirect, from a point near k = (0.59, 0, 0) to the zone-boundary point k = (0, 1, 1). Both edges of the gap belong to the majority spin. The least direct gap within one spin lies at a point near k = (0.11, 1, 1). Here k is in the reciprocal axes of the conventional cell."]}, "run_times": {"relaxation_and_ground_state": ["The learned potential PET-OMat, first guess at the structure, which DFT may not use (28 atoms): 15 s on 4 vCPUs (Intel Xeon).", "r²SCAN+U single point, 9 runs (28 atoms): from 50 s (16 k-points, spin-polarised, light settings) to 2.0 min (3×3×3 k-mesh, spin-polarised) on 4 vCPUs (Intel Xeon), summing to 13 min.", "r²SCAN+U single point, 8 runs (spin-polarised): from 39 s (56 atoms, 18 k-points, light settings) to 2.9 min (56 atoms, 60 k-points) on 16 vCPUs (Intel Xeon), summing to 10 min.", "r²SCAN+U search for the lowest filling of the orbitals, 2 runs (28 atoms, 2×2×2 k-mesh, spin-polarised, light settings): 36 to 49 s each on 4 vCPUs (Intel Xeon).", "r²SCAN+U relaxation (28 atoms, 3×3×3 k-mesh, spin-polarised, 6 steps): 97 s on 16 vCPUs (Intel Xeon).", "r²SCAN+U single point with band energies, 3 runs (28 atoms, spin-polarised): from 47 s (16 k-points, bands at 16 k-points) to 1.8 min (120 k-points, bands at 19 k-points) on 16 vCPUs (Intel Xeon), summing to 4.3 min.", "r²SCAN+U+SOC single point with band energies, 2 runs (28 atoms, 16 k-points): 4.5 min (bands at 16 k-points) and 26 min (with a search for the band edges over many further k-points) on 16 vCPUs (Intel Xeon).", "Together these used 13 vCPU-hours."]}}